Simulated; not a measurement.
{"formula": "Cs3(NH3)4F3", "space_group": "I-43d", "property": "spin–orbit splittings at the band edges", "method": {"name": "r²SCAN with spin–orbit coupling", "program": "dft", "known_error": "In our tests on 11 semiconductors with no atom heavier than tellurium, r²SCAN's split-off energies were typically 5% under the measured ones (in Carrier and Wei, arXiv:cond-mat/0403409), while its gaps are usually too narrow, and its spin splittings have had only one test against measurement (Sakano et al., arXiv:1205.3005)."}, "notes": ["The bands, and so the gap, were made self-consistent with spin–orbit coupling, with no atom moved.", "The remaining notes are on the crystal's structure and ground state.", "The gap in r²SCAN is typically 20 to 30% too narrow, by our tests."], "values": {"r²SCAN_gap_without_the_coupling_eV": 5.71, "r²SCAN_gap_with_the_coupling_eV": 5.7, "valence_top_at": "Γ", "conduction_bottom_at": "Γ", "valence_spin_splitting_meV": 0, "conduction_spin_splitting_meV": 0, "conduction_spin_splitting_coefficient_α_eV_Å": "under 0.05"}, "structure": {"cell": {"a": 10.267}, "sites": [["Cs", "12a", 0.375, 0, 0.25], ["N", "16c", 0.0968, 0.0968, 0.0968], ["H", "48e", 0.0195, 0.0591, 0.1471], ["F", "12b", 0.875, 0, 0.25]], "relaxed_in": "r²SCAN", "starting_structure": "a calculated one from the Materials Project"}, "ground_state": {"method": "r²SCAN", "program": "dft", "energy_above_hull_meV_per_atom": 0, "magnetic_order": "none"}, "notes_on_the_results": {"notes": ["Without the coupling, the valence edge at Γ is a threefold level. With it, the second pair of levels there lies under 1 meV lower than the first, and the third 8.8 meV lower. The closest fit to one threefold level has a split-off energy of 8.8 meV. That doesn't count as a value, since without the coupling another level lies only 94 meV beyond it, and may be among those pairs.", "Without the coupling, the conduction edge isn't a threefold level that lies clear of the other bands, so it gets no split-off energy.", "Spins at the valence edge: the band's two branches lie within 1 meV of each other. At Γ the level is fourfold, or nearly, so no one linear coefficient describes it.", "Spins at the conduction edge: the band's two branches lie within 1 meV of each other. Near Γ they have no splitting that is linear in k, or one with a coefficient under 0.05 eV Å."]}, "run_times": {"this_property": ["r²SCAN+SOC single point with band energies (44 atoms, 3×3×3 k-mesh, with a search for the band edges over many further k-points): 52 s on 16 vCPUs (AMD EPYC)."]}}